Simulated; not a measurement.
{"material": "amorphous Zr₀.₆Ti₀.₄O₂ on monolayer MoS₂", "family": "amorphous insulators on monolayer channels", "design": {"channel": "MoS2", "host": "Zr", "guest": "Ti", "share": 0.4, "nitrogen": 0}, "what": "one cell of amorphous Zr₀.₆Ti₀.₄O₂", "formula": "Ti14Zr21O70", "method": "Quenched from the melt with the learned potential PET-MAD, which also gave the vibrations, and relaxed with its cell in r²SCAN (our DFT code). The gap with vibrations is from one snapshot, so its difference from the gap at rest is noisy. A gap is at Γ. It passes over one filled level for every 20 anions, and up to as many empty ones that are spread over fewer than ten atoms. The optical permittivity is from r²SCAN in VASP.", "check_against_measurements": {"summary": "This method failed its check, against 20 barriers for holes by photoemission on MoS₂ and WS₂ of one or more layers. A change of insulator was 1.31 eV off (root mean square), where 0.5 was allowed and predicting no change gives 1.28. The values were 1.0 eV off, and the worst, one each of TiO₂ and ZnO, 2.5 eV. Three changes of channel on silica were 0.95 eV off, against 0.57. Six conduction edges by internal photoemission were from 0.4 eV too low to 1.4 eV too high. These figures are from before hydrogen was tethered to the anions in the melt. The channel's gap, which the barrier for electrons subtracts, is unchecked, as are the density, the permittivity and the bonds.", "properties": {}}, "caveats": ["By our own rule, a cell is partly crystallised if its cations' strongest Bragg peak is over half a perfect crystal's. Glassy ones have 0.15 to 0.4 of it, and some lie between.", "The hybrid's gaps of these glasses can miss those of real films by about 2 eV either way. Silica's is 9.9 eV against a measured 8.9 (Afanas'ev and Stesmans, 2000)."], "quench_ps": 14.1, "partly_crystallised": false, "density_g_cm3": 4.721, "optical_permittivity_zz": 4.894, "gap_ev": {"r2scan": 3.614, "hse06": 4.804, "dielectric_dependent_pbe0": 5.132, "dielectric_dependent_pbe0_with_vibrations": 4.858}, "cations": {"Ti": {"anions_around": 5.429, "median_bond_angstrom": 1.946}, "Zr": {"anions_around": 6.619, "median_bond_angstrom": 2.125}}, "largest_force_left_ev_angstrom": 0.029, "structure_from_learned_potential": {"lattice_angstrom": [[11.151, 0.0, 0.0], [0.0, 11.151, 0.0], [0.0, 0.0, 11.151]], "sites_fractional": [["O", 0.4456, 0.2595, 0.5992], ["Ti", 0.1935, 0.5576, 0.0626], ["Zr", 0.0602, 0.8979, 0.3443], ["O", 0.6176, 0.0043, 0.9473], ["Ti", 0.3186, 0.8033, 0.1607], ["O", 0.9357, 0.9828, 0.456], ["O", 0.9112, 0.2792, 0.913], ["Ti", 0.2912, 0.8732, 0.5652], ["O", 0.1418, 0.0671, 0.3747], ["O", 0.266, 0.1544, 0.179], ["Zr", 0.4325, 0.0101, 0.9173], ["O", 0.348, 0.6294, 0.9578], ["O", 0.094, 0.4595, 0.1472], ["Zr", 0.7715, 0.6371, 0.0213], ["O", 0.8834, 0.7847, 0.9164], ["O", 0.3236, 0.9499, 0.7571], ["O", 0.8776, 0.4017, 0.6039], ["O", 0.398, 0.3673, 0.8382], ["O", 0.2589, 0.0794, 0.9341], ["Zr", 0.1005, 0.3612, 0.3442], ["O", 0.7201, 0.2159, 0.7587], ["O", 0.2382, 0.8658, 0.4135], ["Zr", 0.5961, 0.8217, 0.2256], ["O", 0.9637, 0.9709, 0.2003], ["O", 0.7015, 0.4184, 0.3879], ["O", 0.2247, 0.4737, 0.6468], ["O", 0.4809, 0.1266, 0.7813], ["Zr", 0.411, 0.2786, 0.1778], ["O", 0.2551, 0.6417, 0.1915], ["O", 0.0909, 0.6859, 0.0347], ["O", 0.1192, 0.2667, 0.4932], ["Zr", 0.0212, 0.6538, 0.8558], ["Zr", 0.4719, 0.4984, 0.9487], ["Zr", 0.6858, 0.8527, 0.8693], ["O", 0.8224, 0.3066, 0.1413], ["O", 0.0586, 0.4991, 0.4444], ["O", 0.5993, 0.2632, 0.1479], ["O", 0.6559, 0.7837, 0.0603], ["Zr", 0.0537, 0.1056, 0.5426], ["O", 0.4602, 0.8317, 0.562], ["Zr", 0.957, 0.3758, 0.0477], ["O", 0.4598, 0.7023, 0.2315], ["O", 0.9203, 0.3185, 0.3566], ["O", 0.6742, 0.2095, 0.4824], ["O", 0.1506, 0.2886, 0.9661], ["O", 0.8782, 0.1738, 0.5538], ["Zr", 0.1429, 0.0001, 0.8056], ["Ti", 0.8146, 0.3231, 0.4731], ["O", 0.3647, 0.4267, 0.0757], ["O", 0.8329, 0.536, 0.1811], ["Zr", 0.3694, 0.5511, 0.3161], ["Ti", 0.8623, 0.6748, 0.2786], ["O", 0.1271, 0.8215, 0.8558], ["O", 0.1519, 0.5184, 0.8919], ["Zr", 0.5369, 0.3384, 0.4524], ["Zr", 0.688, 0.4141, 0.2034], ["O", 0.6159, 0.4217, 0.6201], ["Ti", 0.6308, 0.103, 0.0872], ["O", 0.4561, 0.6035, 0.7407], ["O", 0.661, 0.6751, 0.5969], ["Zr", 0.2151, 0.359, 0.8069], ["Zr", 0.3196, 0.0516, 0.3388], ["O", 0.443, 0.4976, 0.4884], ["O", 0.6959, 0.904, 0.7], ["O", 0.4036, 0.9203, 0.2439], ["Zr", 0.0159, 0.8592, 0.0532], ["Ti", 0.8904, 0.1267, 0.1749], ["O", 0.2763, 0.3948, 0.2986], ["O", 0.9057, 0.5361, 0.9458], ["Ti", 0.776, 0.0631, 0.4535], ["O", 0.4331, 0.2002, 0.3472], ["O", 0.0322, 0.218, 0.1529], ["Zr", 0.894, 0.2483, 0.7432], ["Ti", 0.1573, 0.1498, 0.049], ["O", 0.9827, 0.7366, 0.3636], ["Ti", 0.6172, 0.5687, 0.7126], ["Ti", 0.6205, 0.8335, 0.5735], ["Ti", 0.0408, 0.4717, 0.6052], ["O", 0.1452, 0.9571, 0.6156], ["O", 0.0519, 0.3523, 0.728], ["O", 0.271, 0.7297, 0.6645], ["O", 0.798, 0.0888, 0.0546], ["Ti", 0.3312, 0.5809, 0.5873], ["O", 0.3472, 0.8575, 0.0092], ["O", 0.2752, 0.6322, 0.448], ["Zr", 0.3462, 0.7578, 0.8301], ["O", 0.0038, 0.0994, 0.732], ["O", 0.6744, 0.9323, 0.4501], ["O", 0.7131, 0.7221, 0.3184], ["O", 0.1621, 0.8667, 0.1796], ["Ti", 0.3691, 0.1274, 0.6599], ["O", 0.6859, 0.6636, 0.8482], ["O", 0.3556, 0.0374, 0.5208], ["O", 0.0076, 0.608, 0.6847], ["O", 0.6229, 0.526, 0.0687], ["O", 0.5055, 0.8349, 0.8426], ["O", 0.6168, 0.9985, 0.2019], ["O", 0.7941, 0.1142, 0.306], ["Zr", 0.5678, 0.2974, 0.7478], ["O", 0.6168, 0.444, 0.845], ["O", 0.2305, 0.1827, 0.7189], ["O", 0.4609, 0.1349, 0.0489], ["O", 0.8795, 0.7546, 0.1397], ["O", 0.5066, 0.4203, 0.2786], ["O", 0.0514, 0.0245, 0.9812]]}, "structure_after_r2scan": {"lattice_angstrom": [[11.072, 0.482, 0.631], [0.482, 10.666, -0.113], [0.631, -0.113, 11.096]], "sites_fractional": [["O", 0.4256, 0.2529, 0.5933], ["Ti", 0.1787, 0.5784, 0.0837], ["Zr", 0.0616, 0.8829, 0.3413], ["O", 0.6468, 0.9902, 0.9159], ["Ti", 0.3432, 0.7958, 0.1414], ["O", 0.9381, 0.9661, 0.4824], ["O", 0.8613, 0.3303, 0.9385], ["Ti", 0.2884, 0.8419, 0.556], ["O", 0.1227, 0.073, 0.3798], ["O", 0.2624, 0.1611, 0.1788], ["Zr", 0.4514, 0.0164, 0.9015], ["O", 0.3665, 0.658, 0.9933], ["O", 0.0672, 0.4893, 0.1738], ["Zr", 0.7556, 0.6447, 0.0058], ["O", 0.856, 0.8032, 0.9131], ["O", 0.3292, 0.9476, 0.7533], ["O", 0.8685, 0.4382, 0.6662], ["O", 0.4146, 0.3461, 0.8236], ["O", 0.2712, 0.1386, 0.9136], ["Zr", 0.0895, 0.3804, 0.3557], ["O", 0.7171, 0.1922, 0.7856], ["O", 0.2323, 0.8582, 0.4084], ["Zr", 0.6042, 0.8359, 0.2293], ["O", 0.9682, 0.9626, 0.2105], ["O", 0.672, 0.3448, 0.3552], ["O", 0.2319, 0.4593, 0.6657], ["O", 0.4994, 0.0978, 0.7413], ["Zr", 0.4041, 0.28, 0.1639], ["O", 0.2468, 0.6567, 0.2092], ["O", 0.0784, 0.7183, 0.056], ["O", 0.0855, 0.2865, 0.514], ["Zr", 0.0493, 0.6601, 0.8598], ["Zr", 0.4717, 0.4916, 0.9286], ["Zr", 0.7099, 0.8431, 0.7986], ["O", 0.8129, 0.2874, 0.1598], ["O", 0.0862, 0.5205, 0.4682], ["O", 0.5973, 0.2721, 0.0912], ["O", 0.6191, 0.7786, 0.0622], ["Zr", 0.0416, 0.1049, 0.5538], ["O", 0.4788, 0.8014, 0.5436], ["Zr", 0.947, 0.3901, 0.0714], ["O", 0.4605, 0.6935, 0.2478], ["O", 0.8956, 0.4003, 0.3864], ["O", 0.6448, 0.1697, 0.5255], ["O", 0.1168, 0.3121, 0.9856], ["O", 0.8677, 0.1946, 0.5739], ["Zr", 0.1464, 0.0158, 0.8082], ["Ti", 0.7896, 0.3077, 0.4645], ["O", 0.3491, 0.4197, 0.0571], ["O", 0.8047, 0.5314, 0.166], ["Zr", 0.3557, 0.5675, 0.3332], ["Ti", 0.8456, 0.6667, 0.273], ["O", 0.0834, 0.8487, 0.8667], ["O", 0.1865, 0.5345, 0.9071], ["Zr", 0.5088, 0.3013, 0.4321], ["Zr", 0.6615, 0.4113, 0.1805], ["O", 0.663, 0.396, 0.5842], ["Ti", 0.6551, 0.0973, 0.0526], ["O", 0.4423, 0.5881, 0.7596], ["O", 0.6984, 0.6614, 0.5988], ["Zr", 0.2223, 0.3348, 0.8225], ["Zr", 0.3034, 0.0337, 0.3224], ["O", 0.4356, 0.4781, 0.4896], ["O", 0.7185, 0.9112, 0.6254], ["O", 0.4307, 0.9186, 0.2207], ["Zr", 0.958, 0.8936, 0.0338], ["Ti", 0.8906, 0.1334, 0.201], ["O", 0.2655, 0.4037, 0.298], ["O", 0.9317, 0.5584, 0.9617], ["Ti", 0.7625, 0.0317, 0.4939], ["O", 0.4239, 0.1847, 0.3296], ["O", 0.0264, 0.2283, 0.1828], ["Zr", 0.8766, 0.2685, 0.7735], ["Ti", 0.1617, 0.1598, 0.0574], ["O", 0.9661, 0.7275, 0.3403], ["Ti", 0.7166, 0.5227, 0.6931], ["Ti", 0.638, 0.794, 0.5171], ["Ti", 0.054, 0.4646, 0.6251], ["O", 0.147, 0.9473, 0.6241], ["O", 0.0551, 0.3559, 0.7614], ["O", 0.2621, 0.7262, 0.7007], ["O", 0.8337, 0.0569, 0.0543], ["Ti", 0.3448, 0.5665, 0.6251], ["O", 0.3472, 0.8881, 0.9883], ["O", 0.2959, 0.6634, 0.4943], ["Zr", 0.3685, 0.7616, 0.8342], ["O", 0.9945, 0.1097, 0.7519], ["O", 0.6816, 0.9307, 0.4051], ["O", 0.6911, 0.7031, 0.3537], ["O", 0.2109, 0.904, 0.1981], ["Ti", 0.3732, 0.1005, 0.6399], ["O", 0.7211, 0.6498, 0.8269], ["O", 0.3568, 0.0121, 0.5006], ["O", 0.0159, 0.6189, 0.6963], ["O", 0.615, 0.5226, 0.0357], ["O", 0.531, 0.8321, 0.8111], ["O", 0.638, 0.0165, 0.1867], ["O", 0.825, 0.1431, 0.3573], ["Zr", 0.5784, 0.2702, 0.7122], ["O", 0.6296, 0.4301, 0.809], ["O", 0.2235, 0.1714, 0.7], ["O", 0.4719, 0.1212, 0.0432], ["O", 0.8233, 0.7745, 0.1528], ["O", 0.4867, 0.4189, 0.2645], ["O", 0.0718, 0.043, 0.9963]]}, "run_times": ["r²SCAN and HSE06 on the channel in our DFT code, 2 runs (3 to 12 atoms): 8 to 30 s each on 16 vCPUs (AMD EPYC, Intel Xeon).", "melt, quench and vibrations of the glass with PET-MAD, 6 runs (105 atoms): 2,204 to 2,506 s each on 4 vCPUs (AMD EPYC).", "r²SCAN relaxation of the glass in our DFT code, 6 runs (105 atoms): 229 to 558 s each on 16 vCPUs (AMD EPYC).", "levels of the glass in our DFT code, once with HSE06 and twice with dielectric-dependent PBE0, 6 runs (105 atoms): 241 to 384 s each on 16 vCPUs (AMD EPYC).", "melt and quench of the film with PET-MAD, 16 runs (123 atoms): 2,010 to 2,421 s each on 4 vCPUs (AMD EPYC).", "relaxation of the sheet on the film with PET-MAD and D3, 16 runs (159 atoms): 351 to 677 s each on 4 vCPUs (AMD EPYC, Intel Xeon).", "r²SCAN+rVV10 relaxation of the stack in our DFT code, 16 runs (159 atoms): 66 to 162 s each on 16 vCPUs (AMD EPYC, Intel Xeon)."]}